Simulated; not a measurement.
{"material": "amorphous In₇₈Ga₁₃Hf₉ oxide", "family": "amorphous oxide semiconductors", "design": {"base": "In", "second": "Ga", "second_percent": 13, "third": "Hf", "third_percent": 9, "fourth": null, "fourth_percent": 0}, "nominal_atomic_percent": {"Ga": 5.11, "Hf": 3.54, "In": 30.65, "O": 60.71}, "method": "One cell of this glass, which learned potentials quenched from the melt and DFT then relaxed. One cell's values scatter about the glass's. Springs kept the hot anions from pairing. So fast a quench leaves more disorder than a real glass has, and the composition may really crystallise or unmix. VASP then calculated the cells in r²SCAN+rVV10 at one k-point, without spin. A learned potential proposes how the ions follow a strain or a field, and directions in which it slides are pinned. That can leave one cell's modulus a fifth too high. The moduli are Voigt's averages, an upper bound. Neighbours are counted within 1.32 times the cation's usual distance to its three nearest anions, and their means are over the cations. The mean bond length averages each kind of bond's median. The formation energy is from the elements' crystals and molecules, with no correction. The electrons' responses are plain r²SCAN's. The spectrum is of independent electrons on a finer mesh, with the empty bands raised by HSE06's shift. Tauc's line is fitted where α is 30,000 to 200,000 per cm, and no gap is given where it ends well below the cells' lowest transitions. The index is at 633 nm, from ε∞ in a finite field, with that spectrum's dispersion.", "check_against_measurements": {"summary": "Against measurements on dense films and bulk glasses of oxides and oxynitrides, this method's mean error, and its root-mean-square error in a change, were: density 1% low and 5% (45 cases); Young's modulus 18% low and 21% (29 cases); index 1% high and 3% (34 cases); dielectric constant κ 3% low and 37% (76 cases); Tauc gap 13% low and 23% (31 cases, and 1 with no value). Over amorphous materials of all sorts, they were 1% high and 2% for 50 bond lengths, and 1% high and 13% for 53 coordination numbers. No formation energy or thermal conductivity was compared.", "properties": {"density": {"bar": "met", "least_change_taken_as_resolved": "12%"}, "Young's modulus": {"bar": "missed, with an error in a change of 21% (23% among films), against a bar of 11% and 64% for predicting no change", "least_change_taken_as_resolved": "26%"}, "refractive index": {"bar": "missed, with an error in a change of 4.1% among films, against a bar of 3.5% and 19% for predicting no change", "least_change_taken_as_resolved": "7%"}, "dielectric constant κ": {"bar": "missed, with an error in a change of 37% (45% among films), against a bar of 15% and 90% for predicting no change", "least_change_taken_as_resolved": "57%"}, "mean bond length": {"bar": "missed, with an error in a change of 2.7% among films, against a bar of 2% and 22% for predicting no change", "least_change_taken_as_resolved": "4%"}, "mean coordination number": {"bar": "missed, with an error in a change of 13% (15% among films), against a bar of 10% and 69% for predicting no change", "least_change_taken_as_resolved": "17%"}}}, "atoms_in_the_cell": {"Ga": 5, "Hf": 3, "In": 31, "O": 60}, "density_g_per_cm3": 6.758, "mean_coordination": 5.538, "mean_bond_length_angstrom": 2.127, "formation_energy_ev_per_atom": -1.961, "failures": ["It gave no elastic constants. They came out unstable, which this method's noise can cause."], "structure_from_the_learned_potential": {"cubic_cell_side_angstrom": 11.017, "positions_angstrom": {"Ga": [[8.804, 9.397, 4.908], [4.403, 4.614, 2.051], [1.711, 8.863, 9.894], [5.885, 8.491, 5.403], [6.921, 10.44, 10.423]], "Hf": [[0.496, 7.725, 5.212], [6.108, 4.005, 5.724], [5.609, 6.798, 0.221]], "In": [[8.597, 7.932, 0.144], [8.262, 6.534, 3.214], [3.122, 10.199, 4.42], [4.958, 1.691, 3.61], [8.82, 0.521, 1.894], [7.817, 4.205, 0.49], [3.525, 6.699, 7.387], [2.221, 5.978, 10.437], [0.303, 8.853, 2.018], [2.639, 4.827, 4.743], [6.602, 8.787, 8.157], [6.93, 5.584, 8.515], [0.697, 2.322, 4.103], [6.296, 0.675, 6.67], [4.497, 3.886, 8.752], [9.622, 5.071, 6.232], [3.209, 7.464, 2.572], [8.579, 2.503, 8.76], [10.347, 5.154, 9.85], [0.035, 5.549, 2.368], [8.288, 3.322, 3.417], [3.703, 10.273, 1.09], [9.746, 8.099, 8.079], [3.971, 0.537, 9.142], [9.105, 1.313, 5.332], [10.053, 10.929, 9.94], [0.676, 10.717, 7.049], [6.248, 9.173, 2.558], [5.652, 2.264, 0.325], [3.338, 1.943, 6.058], [1.09, 2.932, 8.042]], "O": [[5.028, 5.937, 9.416], [10.354, 4.112, 8.016], [4.626, 8.6, 4.081], [8.192, 1.261, 7.173], [7.639, 6.1, 10.437], [10.205, 7.163, 9.863], [6.223, 8.531, 10.202], [2.326, 9.573, 2.558], [9.963, 9.345, 6.407], [2.405, 1.034, 7.732], [0.364, 9.574, 8.832], [4.921, 5.143, 6.929], [3.975, 2.395, 10.05], [10.402, 8.957, 3.945], [6.795, 2.232, 4.767], [1.286, 4.137, 3.306], [10.011, 6.195, 4.416], [5.145, 2.47, 7.206], [8.166, 0.885, 10.288], [1.579, 7.977, 0.472], [4.943, 10.875, 2.691], [4.338, 3.422, 4.767], [0.088, 0.972, 5.574], [10.727, 1.346, 8.566], [5.308, 0.229, 0.007], [6.643, 3.438, 9.686], [2.534, 7.471, 9.005], [2.714, 10.366, 10.298], [9.373, 3.461, 10.426], [7.069, 9.721, 6.217], [7.634, 9.946, 1.156], [9.653, 3.35, 5.076], [1.763, 3.344, 6.059], [2.415, 4.528, 8.778], [3.686, 5.943, 0.86], [0.69, 5.044, 0.402], [10.767, 6.749, 6.846], [1.272, 7.116, 3.27], [8.267, 10.913, 3.988], [7.71, 4.275, 7.097], [4.031, 5.724, 3.444], [10.434, 10.462, 0.917], [7.361, 2.308, 1.699], [7.027, 7.352, 1.678], [9.817, 7.345, 1.744], [2.594, 1.252, 4.12], [1.748, 9.337, 5.78], [4.37, 2.799, 1.934], [9.013, 4.804, 2.132], [5.028, 8.059, 6.951], [8.552, 9.382, 9.492], [4.62, 8.362, 1.287], [7.414, 8.191, 4.251], [4.632, 0.336, 5.457], [7.846, 7.191, 7.587], [7.13, 4.985, 4.311], [5.974, 4.913, 1.141], [9.899, 1.89, 3.002], [2.268, 6.574, 5.752], [5.822, 10.761, 8.53]]}}, "structure_relaxed_by_dft": {"cubic_cell_side_angstrom": 10.991, "positions_angstrom": {"Ga": [[8.854, 9.435, 4.909], [4.35, 4.598, 2.016], [1.84, 8.978, 9.852], [5.883, 8.809, 5.407], [6.715, 10.494, 10.518]], "Hf": [[0.483, 7.651, 5.193], [5.979, 4.042, 5.601], [5.537, 6.815, 0.101]], "In": [[8.675, 7.724, 0.091], [8.153, 6.567, 3.221], [3.159, 10.152, 4.383], [5.442, 1.804, 3.212], [8.761, 0.545, 1.84], [7.91, 4.293, 0.447], [3.529, 7.048, 7.221], [2.138, 6.196, 10.548], [0.297, 8.841, 2.046], [2.782, 4.783, 4.885], [6.828, 8.773, 8.168], [6.883, 5.397, 8.512], [0.598, 2.188, 3.929], [6.274, 0.758, 6.771], [3.769, 4.074, 8.277], [9.478, 5.065, 6.237], [3.232, 7.458, 2.612], [8.705, 2.338, 8.993], [10.809, 4.727, 9.821], [0.031, 5.496, 2.499], [8.322, 3.334, 3.372], [3.666, 10.408, 1.14], [9.874, 7.824, 8.133], [3.925, 0.61, 9.065], [9.0, 1.446, 5.517], [10.052, 10.685, 9.973], [0.691, 10.531, 6.967], [6.151, 9.074, 2.518], [5.465, 2.641, 0.041], [3.439, 1.777, 5.901], [0.783, 2.553, 7.604]], "O": [[4.947, 5.794, 9.248], [10.145, 3.85, 7.939], [4.622, 8.516, 4.083], [8.163, 1.272, 7.339], [7.485, 6.128, 10.398], [10.228, 6.722, 9.855], [6.186, 8.579, 10.166], [2.322, 9.563, 2.546], [10.033, 9.146, 6.411], [2.382, 0.854, 7.586], [0.409, 9.42, 8.783], [4.545, 5.202, 6.564], [3.885, 2.587, 9.675], [10.457, 9.007, 3.968], [6.874, 2.225, 4.838], [1.219, 4.132, 3.661], [9.89, 6.234, 4.434], [5.12, 2.556, 7.071], [8.193, 0.728, 10.41], [1.502, 8.067, 0.417], [4.883, 10.866, 2.821], [4.382, 3.196, 4.509], [0.096, 1.276, 5.904], [10.654, 1.176, 8.695], [5.191, 0.51, 0.049], [6.927, 3.418, 9.654], [2.809, 7.634, 9.053], [2.662, 10.543, 10.33], [9.538, 3.335, 10.633], [7.233, 9.818, 6.269], [7.49, 9.961, 1.228], [9.655, 3.367, 5.01], [2.327, 3.48, 6.567], [1.869, 4.741, 9.025], [3.711, 6.03, 0.883], [0.841, 5.025, 0.673], [10.844, 6.553, 6.817], [1.25, 7.118, 3.236], [8.494, 0.053, 4.049], [7.54, 4.354, 6.866], [4.022, 5.674, 3.444], [10.401, 10.426, 0.985], [7.169, 2.242, 1.885], [6.846, 7.215, 1.671], [9.716, 7.397, 1.811], [2.35, 1.116, 4.221], [1.809, 9.233, 5.765], [4.219, 2.786, 1.76], [8.978, 4.865, 2.13], [5.206, 8.143, 6.96], [8.687, 9.123, 9.458], [4.536, 8.443, 1.207], [7.398, 8.33, 4.211], [4.668, 0.015, 5.638], [7.915, 7.033, 7.62], [7.012, 4.942, 4.129], [5.88, 4.735, 0.922], [9.943, 2.022, 2.706], [2.278, 6.641, 5.658], [5.842, 10.761, 8.618]]}}, "run_times": ["melt and quench on the learned potential PET-MAD-S 1.6 (with VASP's single points, to correct its pressure), 6 runs (99 to 102 atoms): 2,118 to 7,192 s each on 16 vCPUs (AMD EPYC, Intel Xeon).", "r²SCAN+rVV10 relaxation in VASP, 6 runs (99 to 102 atoms): 798 to 9,334 s each on 16 vCPUs (AMD EPYC, Intel Xeon).", "r²SCAN response to a field in VASP, 4 runs (99 to 102 atoms): 1,036 to 3,883 s each on 16 vCPUs (AMD EPYC, Intel Xeon).", "r²SCAN+rVV10 force constants in VASP, 4 runs (99 to 102 atoms): 1,401 to 2,124 s each on 16 vCPUs (AMD EPYC).", "r²SCAN+rVV10 elastic constants in VASP, 5 runs (99 to 102 atoms): 2,116 to 3,318 s each on 16 vCPUs (AMD EPYC, Intel Xeon).", "HSE06 levels in VASP, 4 runs (99 to 102 atoms): 244 to 430 s each on 16 vCPUs (AMD EPYC, Intel Xeon).", "r²SCAN optical spectrum in VASP, 4 runs (99 to 102 atoms): 1,486 to 2,501 s each on 16 vCPUs (AMD EPYC, Intel Xeon).", "r²SCAN+rVV10 elastic constants in VASP, with no result: 3,593 s on 16 vCPUs (AMD EPYC)."]}